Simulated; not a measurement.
{"formula": "RuP4", "space_group": "P-1", "property": "refractive index and optical absorption", "method": {"name": "r²SCAN by independent particles, moved to HSE06's gap, without excitons, local fields, phonons or spin–orbit coupling", "program": "dft", "known_error": "In our tests on 54 crystals with direct gaps over 1.2 eV, it missed the refractive index measured below the gap by 3% on average, while Abbe numbers were about a quarter too high, and absorption near the edge was often only half the measured."}, "notes": ["The onsets share the error of HSE06's gap. In our tests on 13 compounds of Ru, Rh or Os without moments, to which it gave under 2.3 eV, HSE06's gap was always wider than the measured one, by 0.35 eV on average.", "Coordinates of k are in the reciprocal axes of the conventional cell.", "The remaining notes are on the crystal's structure and ground state.", "The gap in r²SCAN is typically 20 to 30% too narrow, by our tests."], "values": {"refractive_index_at_long_wavelengths": 3.68, "electronic_permittivity": 13.6, "refractive_index_at_589_nm": 4.26, "refractive_index_at_589_nm_by_polarisation": {"at 33° from b": 4.19, "at 28° from a": 4.21, "at 25° from c": 4.36}, "birefringence_at_long_wavelengths": 0.095, "birefringence_at_589_nm": 0.167, "abbe_number": null, "onset_of_direct_absorption_at_1_per_μm_eV": 2.27, "onset_above_band_gap_eV": 0.35, "onset_of_direct_absorption_at_10_per_μm_eV": 2.53, "direct_absorption_at_589_nm_per_μm": 0, "efficiency_of_an_ideal_solar_cell_0.5_μm_thick_by_direct_absorption_percent": 15.0}, "structure": {"cell": {"a": 4.732, "b": 7.17, "c": 7.548, "alpha": 111.1, "beta": 90.37, "gamma": 100.52}, "sites": [["Ru", "1a", 0, 0, 0], ["Ru", "2i", 0.0587, 0.6265, 0.3291], ["P", "2i", 0.1787, 0.1616, 0.7849], ["P", "2i", 0.2059, 0.7042, 0.876], ["P", "2i", 0.273, 0.4272, 0.4508], ["P", "2i", 0.3409, 0.914, 0.5625], ["P", "2i", 0.3912, 0.1691, 0.2316], ["P", "2i", 0.4016, 0.6318, 0.0993]], "relaxed_in": "r²SCAN", "starting_structure": "a measured one from the Crystallography Open Database"}, "ground_state": {"method": "r²SCAN", "program": "dft", "energy_above_hull_meV_per_atom": 0, "magnetic_order": "none"}, "notes_on_the_results": {"notes": ["Every transition is moved up by 0.63 eV, which makes the least direct gap 2.13 eV, as in HSE06. The band gap in HSE06 is 1.92 eV, and without phonons nothing is absorbed between the two.", "The transition across r²SCAN's least direct gap, at a point near k = (−0.22, 0.3, 0.22), is weak: its Kane energy 2|p|²/m is 0.34 eV, as a mean over polarisations. The first transition at that point whose mean Kane energy is 1 eV or more lies 0.42 eV higher.", "Some polarisation reaches 1 per μm at 2.16 eV, and at 2.33 eV all of them do, a spread of 0.16 eV.", "Up to 9 eV, the mean ε₂, smoothed, has a peak of 22 at 5.0 eV.", "The mean index rises by 0.6897 from 656 to 486 nm, for an Abbe number of 4.7, which doesn't count, since the crystal absorbs at or near those wavelengths.", "Sunlight (AM1.5G) offers 16.4 mA/cm² above the band gap of 1.92 eV, of which a film 500 nm thick on a mirror, with no reflection at its front, absorbs 10.1. With only the radiative loss of a perfect absorber with that gap, a film's efficiency would be 15.0%."]}, "run_times": {"this_property": ["HSE06 single point with band energies (15 atoms, 72 k-points, bands at 8 k-points): 3.1 min on 16 vCPUs (AMD EPYC).", "r²SCAN single point with independent-particle optics, 2 runs (15 atoms, 80 k-points): 16 s (1 k-point for the optics, 38 empty bands) and 6.7 min (64 empty bands) on 4 vCPUs (AMD EPYC).", "Together these used 78 vCPU-minutes."]}}